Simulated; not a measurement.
{"formula": "CuCrS2", "space_group": "P3m1", "property": "Bader charges", "method": {"name": "r²SCAN, with Bader's analysis of the density", "program": "our DFT code", "known_error": "In our tests on over 100 crystals, our DFT code's and VASP's mean charges of an element differed by 0.01 e in the median, and by about 0.3 e at most, in perchlorates, where our DFT code's match a calculation with all the electrons."}, "notes": ["Sites are numbered by element in the order of the structure's list, and are given only where an element's atoms differ by 0.05 e or more.", "A Bader charge is not an oxidation state: in a salt it's usually smaller, and in an alloy it also counts how the atoms share the space.", "Our own script averages the atoms' charges, and gives any maximum of the density on a bond between two like atoms of a non-metal or metalloid to those atoms.", "The remaining notes are on the crystal's structure and ground state.", "r²SCAN can choose the wrong magnetic order, or give one to a crystal that really has none."], "caution": "The crystal's structure or ground state is in some doubt; see the notes after the results.", "values": {"mean_charges_e": {"Cu": 0.59, "Cr": 1.39, "S": -0.99}, "charges_of_unlike_sites_e": {"S1": -0.92, "S2": -1.06}, "mean_basin_volumes_Å3": {"Cu": 13.2, "Cr": 9.8, "S": 21.2}}, "structure": {"cell": {"a": 3.545, "c": 6.008}, "sites": [["Cu", "1a", 0, 0, 0], ["Cr", "1b", "1/3", "2/3", 0.4276], ["S", "1a", 0, 0, 0.6336], ["S", "1c", "2/3", "1/3", 0.1913]], "relaxed_in": "r²SCAN", "starting_structure": "a calculated one from the Open Quantum Materials Database"}, "ground_state": {"method": "r²SCAN", "program": "our DFT code", "energy_above_hull_meV_per_atom": 37, "magnetic_order": "antiferromagnetic"}, "notes_on_the_results": {"notes": ["The remaining notes are on the crystal's structure and ground state.", "Another structure of this formula, a measured one (COD 9012113) in space group R3m, lies 27 meV per atom below the crystal.", "Without a U, the gap in r²SCAN of a compound with moments on an open d shell can be several times too narrow."]}, "run_times": {"this_property": ["Our DFT code, r²SCAN single point with Bader charges (8 atoms, 324 k-points, spin-polarised): 42 s on 4 vCPUs (Intel Xeon)."]}}